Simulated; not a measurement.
{"step": "CHCCH* → CHC* + CH*", "face": "Cu(111)", "about": "Part of a network of reactions for the thermal atomic layer deposition of Cu on itself. The slab was cut from the crystal at rev-vdW-DF2's lattice (a = 3.608 Å), and is 6.2 Å thick, with its lowest 50% of atoms held. In rev-vdW-DF2's tests of this slab with Cl, CO and an adatom, a finer k-mesh than the energies' moved an energy of adsorption by up to 0.02 eV (1.4%), a wider cell (where the site was the same) by 0.03 eV (2.2%), and more held layers by 0.04 eV (3.0%), where the percentages are of those energies' mean size.", "method": "Plane-wave PAW DFT in our DFT code. rev-vdW-DF2 made the structures and vibrations, from starts that learned potentials proposed, and r²SCAN+rVV10, optB88-vdW and RPBE are single points on those structures. optB88-vdW is close kin to rev-vdW-DF2, so their agreement shows little, and RPBE has no dispersion, so it binds large fragments too weakly. A star marks what is adsorbed. Each fragment is alone in its cell on a clean face, where a film that grows is crowded and rough. Energies are electronic, with no zero-point energy unless they say so. The slab is Cu64, with its lowest 32 atoms held, in a cell of 0.90 nm² by 22.5 Å, with a dipole correction. Its k-mesh is 2×2 shifted for structures and 4×4 shifted for energies, which are extrapolated from a Gaussian smearing of 0.2 eV. Each energy had a search for lower electronic states. rev-vdW-DF2's also tested for a magnet, and the other methods have spin only where it found one. Wavenumbers are with the slab held still, so by the reduced mass the stretch of a bond to one of its atoms is too low, by up to about half where that atom is much the lighter. Reactants and products are each at their lowest found, and apart, from runs that aren't among those timed here. Atoms count as bonded within 1.22 times the sum of their covalent radii plus 0.1 Å, and hollows of different stacking aren't told apart.", "search": "The learned potential PET-MAD began 18 scans and 40 guesses with the bonds half made, and refined the lowest, which it also tried at 24 other places. Another learned potential climbed from 32 copies of the lowest tops. DFT tried 3 of the lowest paths, and a lower one may exist. Moves between sites and conformers are taken to be faster than the step. One calculator jumped between all these structures, which is the likely cause of any warning on its trajectory's energy.", "known_errors": ["Against 15 barriers of small molecules on Ru, Rh, Ir and NiAl, derived from measurements (three are those of functionals that match molecular beams, one of them RPBE), the mean absolute error was 0.41 eV (46% of the mean size) in rev-vdW-DF2, 0.50 (55%) in r²SCAN+rVV10, 0.35 (39%) in optB88-vdW and 0.16 (18%) in RPBE. On average rev-vdW-DF2 put the 7 from the gas 0.56 eV (77%) too low, the 5 splittings on the surface 0.29 eV (31%) too low and the 3 recombinations 0.28 eV (22%) too high. In rev-vdW-DF2, 29 differences between them of over 0.2 eV (0.87 on average) were 58% off, and 86% had the right sign. So rev-vdW-DF2 missed our pass mark (0.2 eV and 25%, with differences under 50% off and 85% right in sign). RPBE met it. Trends between faces are barely tested. No measured case had a halogen, a precursor or a large ligand, or was on Mo or a silicide.", "A random 162 steps were searched again on PET-MAD alone, about three times as hard and from another seed. In rev-vdW-DF2 its top was over 0.1 eV lower (about 14% of a typical barrier) in 24, and that much higher in 11. Only 10 of the lower ones were converged saddles that lead to the products, and those were at most 0.5 eV lower.", "As a test of the program alone, VASP made r²SCAN+rVV10 single points on the same structures for 1099 steps of smaller fragments without spin. Its barriers differed from our DFT code's by a mean 0.004 eV (0.6% of their mean size), and by at most 0.03."], "outcome": "The top is a saddle that was converged on DFT's forces, with a negative curvature along its mode. DFT relaxations from its two sides gave the structures before and after it. Those could stop at 0.05 eV/Å, so either may be a shelf and no true minimum.", "top_above_the_reactants_eV": {"rev-vdW-DF2": 1.78, "r²SCAN+rVV10": 1.77, "optB88-vdW": 1.82, "RPBE": 1.84, "range": "0.07 eV, 4% of their mean size (0.05 eV without RPBE)"}, "reaction_energy_eV": {"rev-vdW-DF2": 1.09, "r²SCAN+rVV10": 0.97, "optB88-vdW": 1.11, "RPBE": 1.11, "range": "0.14 eV, 13% of their mean size (0.14 eV without RPBE)", "signs": "agree"}, "rates": {"about": "By transition-state theory, at kT/h over the highest in free energy of the top and the two sides, with no tunnelling, diffusion or count of equivalent paths. Where two fragments meet, a constant is per site, and is to be multiplied by both coverages. The adsorbate's atoms vibrate harmonically on a rigid slab, with imaginary modes and those under 50 cm⁻¹ raised to that, which understates the entropy of what is loosely bound.", "°C": [200, 300, 400], "forward": {"rev-vdW-DF2_zero_point_change_to_the_top_eV": -0.08, "rev-vdW-DF2_prefactor_over_the_top_at_300_°C_per_s": "8.9e+12", "log10_rate_constant_per_s": {"rev-vdW-DF2": [-5.2, -2.0, 0.3], "r²SCAN+rVV10": [-5.1, -1.9, 0.4], "optB88-vdW": [-5.6, -2.3, 0.0], "RPBE": [-5.8, -2.5, -0.1], "range": [0.7, 0.6, 0.5], "range_without_RPBE": [0.5, 0.4, 0.4]}}, "backward": {"rev-vdW-DF2_zero_point_change_to_the_top_eV": -0.01, "rev-vdW-DF2_prefactor_over_the_top_at_300_°C_per_s": "8.4e+12", "log10_rate_constant_per_s": {"rev-vdW-DF2": [5.6, 6.9, 7.9], "r²SCAN+rVV10": [4.5, 6.0, 7.0], "optB88-vdW": [5.5, 6.8, 7.8], "RPBE": [5.3, 6.7, 7.6], "range": [1.1, 0.9, 0.9], "range_without_RPBE": [1.1, 0.9, 0.9]}}}, "in_rev-vdW-DF2": {"apart": {"CHCCH*": "C to 2 Cu (×3)", "CH*": "C to 3 Cu", "CHC*": "C to 3 Cu (×2)"}, "along_the_path": {"before": {"eV_against_the_top_on_the_structures_mesh": -1.81, "parting_C1–C3_Å": 1.34, "bonded": "C to 2 Cu (×3)"}, "top": {"eV_against_the_top_on_the_structures_mesh": 0.0, "parting_C1–C3_Å": 2.1, "bonded": "C to 3 Cu (×2); C to 2 Cu"}, "after": {"eV_against_the_top_on_the_structures_mesh": -0.56, "parting_C1–C3_Å": 3.9, "bonded": "C to 3 Cu (×3)"}}, "at_the_top": {"bonds_to_the_slab_Å": {"C1–Cu(s)": [1.91, 1.96, 2.0], "C3–Cu(s)": [1.87, 2.11, 2.17], "C4–Cu(s)": [2.14, 2.2]}, "own_bonds_Å": {"C1–H2": 1.1, "C3–C4": 1.29, "C4–H5": 1.08}, "bader_charge_e": -0.93, "bader_charges_e": {"C1": -0.51, "H2": 0.08, "C3": -0.34, "C4": -0.31, "H5": 0.14}, "work_function_eV": {"clean": 5.02, "with_it": 4.56}, "d_band_centre_of_the_bonded_atoms_when_clean_eV": -2.44, "largest_move_of_a_slab_atom_Å": 0.19, "wavenumbers_cm-1": "352i 176 204 295 311 398 421 496 553 595 709 838 1601 3038 3200", "structure_Å": "C1 0.00 0.00 1.28; H2 0.04 -0.01 2.37; C3 -1.20 1.72 1.35; C4 -1.30 2.93 1.78; H5 -1.22 3.59 2.64; Cu(s) -0.07 -1.65 0.15; Cu(s) -1.46 0.41 0.03; Cu(s) 1.35 0.57 0.04; Cu(s) -2.64 2.78 0.12; Cu(s) 0.06 2.79 0.05"}}, "run_times": ["a search for a fragment's poses with the learned potential PET-MAD (69 atoms): 361 s on 16 vCPUs (AMD EPYC).", "a search for a step's saddles with the learned potential PET-MAD (69 atoms): 451 s on 16 vCPUs (Intel Xeon).", "rev-vdW-DF2 search for a saddle and its ends in our DFT code, with the learned potential PET-MAD choosing the steps, 2 runs (69 atoms): 575 to 1,021 s each on 16 vCPUs (AMD EPYC, Intel Xeon).", "rev-vdW-DF2 relaxation of a slab in our DFT code (64 atoms): 33 s on 16 vCPUs (AMD EPYC).", "rev-vdW-DF2 single point on a slab in our DFT code, with a search for lower electronic states, 3 runs (64 to 69 atoms): 61 to 928 s each on 16 vCPUs (AMD EPYC, Intel Xeon).", "r²SCAN+rVV10 single point on a slab in our DFT code, with a search for lower electronic states, 2 runs (64 to 69 atoms): 136 to 156 s each on 16 vCPUs (AMD EPYC).", "optB88-vdW single point on a slab in our DFT code, with a search for lower electronic states, 2 runs (64 to 69 atoms): 51 to 81 s each on 16 vCPUs (AMD EPYC).", "RPBE single point on a slab in our DFT code, with a search for lower electronic states, 2 runs (64 to 69 atoms): 42 to 146 s each on 16 vCPUs (AMD EPYC, Intel Xeon).", "searches for saddles and their ends with a learned potential, and not DFT (69 atoms): 16 s on one shared H100.", "rev-vdW-DF2 force constants of an adsorbate by finite differences in our DFT code (69 atoms): 703 s on 16 vCPUs (Intel Xeon)."]}